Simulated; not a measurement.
{"formula": "VFeAs2", "space_group": "Pmc2_1", "property": "Bader charges", "method": {"name": "r²SCAN, with Bader's analysis of the density", "program": "our DFT code", "known_error": "In our tests on over 100 crystals, our DFT code's and VASP's mean charges of an element differed by 0.01 e in the median, and by about 0.3 e at most, in perchlorates, where our DFT code's match a calculation with all the electrons."}, "notes": ["Sites are numbered by element in the order of the structure's list, and are given only where an element's atoms differ by 0.05 e or more.", "A Bader charge is not an oxidation state: in a salt it's usually smaller, and in an alloy it also counts how the atoms share the space.", "Our own script averages the atoms' charges, and gives any maximum of the density on a bond between two like atoms of a non-metal or metalloid to those atoms.", "Electrons between the atoms, as in an electride, count as an atom's unless the density has a maximum there.", "The remaining notes are on the crystal's structure and ground state.", "r²SCAN puts the magnetic metals Cr, Fe and Co too low in energy beside many of their compounds, so one that has been made can seem unstable, most of all where that element is among its competing phases.", "r²SCAN can give a metal moments that are too large, or that the real one lacks, and can choose the wrong order."], "values": {"mean_charges_e": {"V": 1.14, "Fe": 0.59, "As": -0.86}, "charges_of_unlike_sites_e": {"As1": -0.76, "As2": -0.96}, "mean_basin_volumes_Å3": {"V": 10.3, "Fe": 11.3, "As": 20.2}}, "structure": {"cell": {"a": 3.41, "b": 6.166, "c": 5.899}, "sites": [["V", "2a", 0, 0.039, 0], ["Fe", "2b", 0.5, 0.4557, 0.0056], ["As", "2a", 0, 0.3349, 0.2879], ["As", "2b", 0.5, 0.1741, 0.7217]], "relaxed_in": "r²SCAN", "starting_structure": "a calculated one from the Materials Project"}, "ground_state": {"method": "r²SCAN", "program": "our DFT code", "energy_above_hull_meV_per_atom": 37, "magnetic_order": "antiferromagnetic"}, "run_times": {"this_property": ["Our DFT code, r²SCAN single point with Bader charges (16 atoms, 360 k-points, spin-polarised): 3.1 min on 16 vCPUs (Intel Xeon)."]}}